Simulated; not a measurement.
{"formula": "Na2CuCrF7", "space_group": "Pnma", "property": "surface energy and band edges", "of": {"face": "(1 1 0)", "termination": "half a plane of F, with F at 0.32 Å, F at 0.43 Å, 2 F at 0.86 Å, 2 F at 0.99 Å, Na4Cu2Cr2 at 1.43 Å, 2 F at 1.87 Å, 2 F at 2.00 Å, F at 2.43 Å, F at 2.55 Å, 2 F at 2.88 Å and F at 3.22 Å beneath it as cut"}, "method": {"name": "r²SCAN+U (U = 1 eV on Cr) on a slab", "program": "dft", "known_error": "Magnets with a gap are untested, and on ten faces of other crystals ionisation energies were on average 0.8 eV too low in r²SCAN and 0.4 eV off in HSE06, and up to 1.7 and 1.1 too low. No slab in those tests had a U."}, "notes": ["The slab was started in the crystal's magnetic order, and no other was tried at the face.", "The moments are sizes, for each element's outermost atoms, however deep those lie. Each is within a sphere whose radius is about 0.4 of its atom's shortest bond, so a change in that bond at the face changes the value by that alone.", "The cut leaves half of one plane on each side, and a face that ends in a whole plane can have very different values.", "The cut breaks 10.6 Na–F (2.38 to 2.98 Å), 4.3 Cr–F (1.90 to 1.92 Å) and 2.1 Cu–F (1.89 Å) bonds per nm², for the two new faces together.", "With a U, the d or f electrons at a face may have several states, and no other was sought.", "The slab is bare and stoichiometric. A learned potential (PET-OMat) chose its cut and starting positions, from which r²SCAN+U relaxed it, with its middle held. A reconstruction may have been missed.", "The remaining notes are on the crystal's structure and ground state.", "r²SCAN+U can choose the wrong magnetic order, or give one to a crystal that really has none."], "caution": "Some of these results are doubtful; see the notes after them.", "structure": {"cell": {"a": 10.31, "b": 7.033, "c": 7.535}, "sites": [["Na", "4a", 0, 0, 0], ["Na", "4c", 0.2509, 0.25, 0.2814], ["Cu", "4b", 0, 0, 0.5], ["Cr", "4c", 0.2391, 0.25, 0.7874], ["F", "4c", 0.0035, 0.25, 0.4058], ["F", "4c", 0.1552, 0.25, 0.0167], ["F", "4c", 0.3278, 0.25, 0.5608], ["F", "8d", 0.1223, 0.0494, 0.7333], ["F", "8d", 0.1469, 0.5453, 0.3506]], "relaxed_in": "r²SCAN+U (U = 1 eV on Cr)", "starting_structure": "a calculated one from the Materials Project", "slab": {"atoms": 264, "thickness_A": 17.4, "surface_cell": {"a": 14.58, "b": 14.58, "gamma": 117.8}}}, "values": {"surface_energy_J_per_m2": 0.57, "ionisation_energy_eV": 6.64, "electron_affinity_eV": 5.47, "gap_at_face_eV": 1.17, "tensile_surface_stress_averaged_over_directions_N_per_m": 1.3, "outer_atoms_move_out_from_slab_middle_A": {"F": -0.31}, "moment_within_spheres_of_topmost_atoms_μB": {"Cr": 2.39, "Cu": 0.75}, "their_moment_within_spheres_in_the_crystal_μB": {"Cr": 2.39, "Cu": 0.77}}, "ground_state": {"method": "r²SCAN+U", "program": "dft", "energy_above_hull_meV_per_atom": 8, "magnetic_order": "antiferromagnetic"}, "notes_on_the_results": {"notes": ["Relaxing forms new Cr–F bonds of 1.90 Å in place of severed ones.", "It moves F atoms by up to 1.6 Å, so the values are of a face that has rearranged, and may no longer end as it was cut.", "A calculation of the band edges in HSE06 failed.", "The surface stress isn't converged with thickness: a thinner slab gives 1.1 N/m.", "Another cut of this face gives 0.59 J/m².", "The remaining notes are on the crystal's structure and ground state.", "In its magnetic order, a distortion shifts atoms by up to 0.02 Å, which is averaged out in the structure that is given.", "The crystal has moments on Cu, which has no U, and in our tests on such compounds the gap in r²SCAN+U was typically a third of HSE06's."]}, "run_times": {"this_property": ["The learned potential PET-OMat, first guess at the structure, which DFT may not use (88 atoms): 21 s on 4 vCPUs (AMD EPYC).", "The learned potential PET-OMat, screening and relaxations of candidate slabs, 7 runs: from 12 s (at most 96 atoms) to 16 min (at most 200 atoms, 5 faces) on 16 vCPUs (AMD EPYC), summing to 48 min.", "r²SCAN+U relaxation in a fixed cell, 7 runs (spin-polarised, cell with vacuum): from 3.1 min (88 atoms, 4 k-points, 10 steps) to 36 min (176 atoms, 9 k-points, 6 steps) on 16 vCPUs, summing to 1.8 h.", "r²SCAN+U relaxation in a fixed cell, 5 runs (264 atoms, spin-polarised, cell with vacuum): from 26 min (4 k-points, 7 steps) to 35 min (6 k-points, 6 steps) on 32 vCPUs (Intel Xeon), summing to 2.6 h.", "r²SCAN+U single point, 27 runs (spin-polarised): from 44 s (88 atoms, 4 k-points, cell with vacuum) to 39 min (264 atoms, 6 k-points, cell with vacuum) on 16 vCPUs, summing to 5.2 h.", "r²SCAN+U single point, 3 runs (spin-polarised, cell with vacuum): from 24 min (176 atoms, 36 k-points) to 43 min (264 atoms, 16 k-points) on 32 vCPUs (Intel Xeon), summing to 1.7 h.", "r²SCAN+U single point with band energies, 2 runs (264 atoms, 6 k-points, bands at 14 k-points, spin-polarised, cell with vacuum): 30 to 51 min each on 32 vCPUs (Intel Xeon).", "r²SCAN+U single point with band energies, 6 runs (spin-polarised): from 20 s (88 atoms, 4 k-points, bands at 1 k-point) to 62 min (264 atoms, 4 k-points, bands at 14 k-points, cell with vacuum) on 16 vCPUs, summing to 3.1 h.", "HSE06 single point with band energies (88 atoms, 4 k-points, bands at 2 k-points, spin-polarised): 1.8 min on 32 vCPUs (AMD EPYC).", "HSE06 single point, out of memory, 4 runs (176 atoms, 4 k-points, spin-polarised, cell with vacuum): 67 s to 3.9 min each on 16 vCPUs, summing to 11 min.", "HSE06 single point (88 atoms, 4 k-points, spin-polarised, cell with vacuum): 22 min on 16 vCPUs (Intel Xeon).", "Together these used 363 vCPU-hours.", "These runs were for 9 cuts of its faces together."]}}